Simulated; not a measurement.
{"formula": "CsVHP3O10", "space_group": "C2/c", "property": "electronic permittivity and Born charges", "method": {"name": "HSE06 perturbation theory, with the ions held, on the structure from r²SCAN+U (U = 1 eV on V), in its magnetic order", "program": "dft", "known_error": "In our tests of HSE06 on 15 magnetic insulators, beside four in which it gave no value or didn't finish, the electronic permittivity was typically 6% from the measured one, and no crystal's mean error was much over 10%, except in two compounds of Eu, whose values were 20 and 51% too high, but no tested crystal was molecular or hydrogen-bonded."}, "notes": ["The indices and the reflectance, at normal incidence, hold well below the gap and above the vibrations, and the polarisability is by Clausius and Mossotti's relation. A single permittivity is a mean over directions, and the single index and the reflectance follow from the mean electronic permittivity. The principal indices are listed lowest first, and the birefringence is their spread.", "Tensors have x along a and y in the plane of a and b, and a Born tensor is that of the atom at its site's listed position, with a row for each direction of the field. An element's sites are numbered in the structure's order.", "The remaining notes are on the crystal's structure and ground state.", "In our tests on oxides, the gap in r²SCAN with a U missed measured ones by 0.5 eV on average, and was about as often too wide as too narrow.", "r²SCAN+U can choose the wrong magnetic order, or give one to a crystal that really has none."], "caution": "Some of these results are doubtful; see the notes after them.", "values": {"electronic_permittivity": 2.57, "refractive_index": 1.6, "principal_refractive_indices": [1.577, 1.608, 1.628], "birefringence": 0.051, "reflectance_below_the_gap": 0.054, "electronic_polarisability_Å3_per_formula_unit": 18.5, "electronic_permittivity_tensor": [[2.49, 0, 0.02], [0, 2.65, 0], [0.02, 0, 2.58]], "born_charges_e": [{"site": "Cs", "mean": 1.34, "tensor": [[1.52, 0, 0.13], [0, 1.42, 0], [0.09, 0, 1.1]]}, {"site": "V", "mean": 3.81, "tensor": [[2.88, -0.55, -0.38], [-0.1, 4.27, -0.04], [-0.12, -0.06, 4.28]]}, {"site": "H", "mean": 1.19, "tensor": [[0.53, -0.33, 0.44], [-0.76, 1.31, -1.27], [0.83, -1.05, 1.74]]}, {"site": "P1", "mean": 3.66, "tensor": [[4.16, 0, 0.64], [0, 3.57, 0], [0.79, 0, 3.25]]}, {"site": "P2", "mean": 3.83, "tensor": [[3.64, -0.53, -0.07], [-0.08, 4.14, 0.34], [-0.59, 0.51, 3.71]]}, {"site": "O1", "mean": -1.62, "tensor": [[-1.71, 0.32, -0.8], [0.33, -1.37, 0.53], [-0.74, 0.44, -1.77]]}, {"site": "O2", "mean": -1.73, "tensor": [[-2.43, -1.07, -0.35], [-0.94, -1.63, -0.07], [-0.35, -0.11, -1.14]]}, {"site": "O3", "mean": -1.73, "tensor": [[-1.15, -0.03, -0.09], [-0.07, -2.11, 0.93], [-0.07, 0.8, -1.92]]}, {"site": "O4", "mean": -1.85, "tensor": [[-1.24, 0, 0.01], [0.03, -2.57, 0.93], [0.01, 1.02, -1.73]]}, {"site": "O5", "mean": -1.91, "tensor": [[-1.65, 0.57, 0.89], [0.52, -1.74, -0.97], [0.94, -0.96, -2.34]]}]}, "structure": {"cell": {"a": 12.144, "b": 8.787, "c": 9.018, "beta": 110.63}, "sites": [["Cs", "4e", 0, 0.0599, 0.25], ["V", "4c", 0.25, 0.25, 0], ["H", "4d", 0.25, 0.25, 0.5], ["P", "4e", 0, 0.6247, 0.25], ["P", "8f", 0.2068, 0.4395, 0.301], ["O", "8f", 0.0718, 0.287, 0.8933], ["O", "8f", 0.0827, 0.4854, 0.6955], ["O", "8f", 0.1753, 0.3197, 0.401], ["O", "8f", 0.2138, 0.065, 0.1013], ["O", "8f", 0.2407, 0.125, 0.8139]], "relaxed_in": "r²SCAN+U (U = 1 eV on V)", "starting_structure": "a calculated one from the Materials Project"}, "ground_state": {"method": "r²SCAN+U", "program": "dft", "energy_above_hull_meV_per_atom": 0, "magnetic_order": "antiferromagnetic"}, "notes_on_the_results": {"notes": ["The structure's stability wasn't tested in HSE06. In r²SCAN+U a vibration at Γ is imaginary, at 390i cm⁻¹."]}, "run_times": {"this_property": ["HSE06 single point (32 atoms, 12 k-points, spin-polarised): 20 min on 16 vCPUs (AMD EPYC).", "HSE06 DFPT permittivity and Born charges with their ground state (32 atoms, 12 k-points, further k-points of its own for the field's response, spin-polarised): 7.3 min on 32 vCPUs (AMD EPYC).", "Together these used 9.2 vCPU-hours."]}}